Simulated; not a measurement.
{"material": "amorphous SiO₂/largely crystalline HfO₂ with an oxide layer of 50% Dy and 50% Ga", "family": "dipole layers between amorphous silica and largely crystalline hafnia", "design": {"dopant": "Ga", "codopant": "Dy", "share": 50}, "added_cations_1e14_per_cm2": {"Dy": 3.63, "Ga": 3.63}, "method": "Learned potentials made this structure. NEP89 quenched the two films, and PET-MAD relaxed them, and then, with every mass set to 25 u, melted the middle of the stack at 5000 K, held it at 3200 K for 4.5 ps, cooled it to 1400 K in 9 ps and then to 100 K, and relaxed it. r²SCAN in our DFT code at 500 eV (PAW, Γ point, dipole correction) then relaxed it for up to 12 steps, towards 0.12 eV/Å. Atoms tagged 0 stayed where the potentials put them, and those tagged 2 moved as one body. The undoped stacks' and crystalline oxides' values were calculated beforehand in our DFT code, with the same PAW files. A threshold shift is the vacuum step of a blank, which is the same stack with a layer of HfO₂, less this stack's. The learned potential is poor for open 4f shells, so it melted Y in place of Dy, and only the DFT relaxation tells the two apart. There Dy is trivalent, with its 4f electrons held in the core, so their levels are left out of the gap.", "check_against_measurements": "This method missed its check: for six elements, differences between mean shifts were 0.32 V off, where 0.25 was allowed and predicting no change gives 0.44. That supports a large change's direction, and not its size. The other quantities are unchecked. Measured with Dy alone, in other stacks: about −0.25 V from a 1 nm cap, of which an unknown share reached the interface (Van Elshocht et al., Journal of Vacuum Science and Technology B 27, 209, 2009). No measured shift was compared for Ga.", "limits": "There is no silicon channel, gate metal or fixed charge, and the layer was put at the interface by hand. The potentials have no explicit long-range electrostatics. PET-MAD's energies favour large dipoles more than r²SCAN's do, so it probably exaggerates differences between layers. The slab's free faces can set its gap. The melt's height is fixed by an assumed volume for each oxide, which the added thickness mostly repeats.", "note": "This is one small glass. Its step scatters from glass to glass by 0.6 to 1.2 V, depending on the layer, so only the mean of many is a prediction. A state's shares are as our DFT code divides it among the atoms, and another division would give other shares.", "caution": "Some of these results are doubtful; see the notes after them.", "zero_of_the_shifts": "The blank only adds HfO₂ to HfO₂, which should shift nothing, yet its vacuum step lies 0.26 ± 0.05 V from that of the stack with no layer, for an unknown cause. So the zero of these shifts is unsure by about that much, and those from the blank were mostly more negative than the measured ones. This layer's mean shift is negative from the blank and positive from the stack with no layer, so the calculation doesn't show which way it moves a threshold.", "threshold_shift_of_all_cells_V": {"mean": -0.204, "standard_error": 0.069, "cells": 127, "mean_from_the_stack_with_no_layer": 0.061}, "r2SCAN": {"vacuum_step_hafnia_less_silica_eV": -1.666, "slab_gap_eV": 4.139, "highest_filled_state_shares": {"O": 0.94, "Si": 0.0, "Hf": 0.04, "Dy": 0.01, "Ga": 0.0}, "lowest_empty_state_shares": {"O": 0.43, "Si": 0.0, "Hf": 0.56, "Dy": 0.0, "Ga": 0.0}, "threshold_shift_V": -0.009, "largest_force_left_eV_per_angstrom": 0.025, "dopants": {"Dy": {"effective_coordination_number": 6.01, "oxygen_bond_angstrom": 2.31, "share_of_its_oxygens_on_Si": 0.18, "share_of_its_oxygens_on_Hf": 0.86}, "Ga": {"effective_coordination_number": 3.91, "oxygen_bond_angstrom": 1.871, "share_of_its_oxygens_on_Si": 0.15, "share_of_its_oxygens_on_Hf": 0.77}}, "Si_O_Si_bridges": 44, "oxygens_on_one_Si": 8, "O_O_bonds": 0}, "structure_from_the_learned_potentials": {"cell_angstrom": [10.5, 10.5, 29.0], "elements": "O O O Si O O O Si Si Si O O O O Si O O O O O O O O O O Si Si O O O Si Si O Si O O Si O O O Si Si Si O Si O O Si O O O O O O O O Si O Si O O Si Si O Si O Si Si O Si O O O Hf O O Hf O O Hf O O O Hf O O Hf Hf Hf O O Hf Hf O O O Hf Hf O O O O O O O Hf O Hf Hf Hf O O O O O O O Hf O O Hf O O Hf O Hf O O O Hf Hf O Hf O O O O O O O O Hf Hf O O Dy Dy Ga O O O O O O Dy O O O Ga O O Ga Dy Ga", "tags": "10011101101011011000001010011010111000100000101001110010001011000011011122122111111212222111221121222212211112121222111122112111111121211222212111111111111111111111", "positions_angstrom": [[5.793, 9.383, 12.265], [8.244, 7.063, 5.15], [1.873, 1.411, 6.969], [3.594, 5.672, 10.928], [3.604, 5.832, 12.504], [2.344, 6.362, 10.175], [1.326, 9.439, 7.238], [6.536, 6.187, 10.618], [9.833, 2.627, 9.625], [7.905, 9.722, 8.445], [7.106, 2.757, 12.806], [9.821, 8.393, 6.428], [8.337, 9.892, 11.967], [10.159, 1.33, 12.577], [4.308, 3.884, 6.358], [2.172, 1.136, 11.578], [5.822, 3.065, 10.118], [9.495, 9.501, 8.775], [7.973, 9.884, 5.235], [5.726, 4.216, 5.635], [7.394, 2.097, 5.502], [3.8, 10.243, 7.463], [6.646, 2.352, 16.056], [7.485, 3.846, 7.552], [7.341, 5.882, 9.26], [7.238, 3.66, 5.939], [0.405, 1.994, 6.718], [0.567, 2.88, 10.645], [6.634, 4.953, 11.735], [1.698, 5.361, 7.705], [5.56, 9.449, 13.884], [2.68, 9.256, 8.086], [3.516, 4.127, 10.403], [1.826, 10.138, 11.043], [8.92, 1.434, 10.292], [7.784, 0.582, 7.565], [1.443, 4.853, 6.175], [3.001, 4.612, 5.664], [4.69, 2.931, 12.537], [8.394, 4.509, 5.16], [8.338, 4.94, 8.41], [3.43, 1.327, 7.359], [1.965, 6.646, 8.644], [0.536, 7.417, 8.701], [7.075, 9.102, 11.315], [4.382, 4.26, 7.962], [9.162, 4.094, 9.504], [0.031, 8.687, 7.831], [7.431, 8.528, 7.407], [2.492, 9.704, 9.646], [2.287, 9.19, 12.252], [7.234, 7.48, 11.302], [0.649, 3.451, 6.082], [0.347, 5.81, 5.371], [6.98, 9.642, 9.774], [4.195, 2.248, 6.271], [9.213, 5.822, 5.686], [9.158, 5.789, 7.313], [6.029, 3.364, 11.715], [9.852, 1.128, 5.838], [1.803, 7.962, 14.414], [0.998, 2.168, 12.06], [8.248, 0.815, 6.011], [3.086, 7.684, 8.026], [8.273, 8.459, 5.992], [10.147, 2.132, 8.114], [2.418, 9.309, 13.85], [4.391, 3.324, 9.316], [3.798, 1.894, 8.831], [9.482, 0.395, 11.438], [0.224, 10.012, 10.886], [4.965, 6.361, 10.319], [9.202, 1.068, 21.574], [5.279, 9.905, 22.275], [4.005, 6.655, 15.53], [4.005, 2.762, 23.473], [5.478, 6.225, 21.962], [0.974, 2.28, 19.862], [9.514, 8.014, 21.038], [1.174, 3.473, 18.226], [1.75, 7.07, 20.254], [4.881, 6.314, 19.762], [8.144, 0.246, 18.236], [2.898, 7.788, 23.219], [9.125, 0.387, 15.902], [1.11, 4.438, 21.779], [5.372, 2.692, 21.932], [7.832, 1.025, 23.11], [0.44, 6.434, 21.762], [5.818, 8.051, 17.685], [4.921, 4.389, 17.547], [5.543, 2.317, 14.258], [2.658, 4.441, 23.082], [3.459, 9.743, 23.668], [8.917, 3.764, 21.255], [7.269, 6.77, 20.988], [0.04, 2.636, 22.039], [2.055, 0.595, 19.172], [6.077, 8.174, 22.764], [6.927, 6.013, 23.46], [3.864, 4.345, 21.437], [6.392, 4.411, 21.555], [7.876, 6.186, 15.508], [8.792, 9.546, 23.073], [1.204, 8.383, 22.31], [8.536, 2.162, 16.824], [9.898, 5.257, 13.559], [5.098, 2.396, 17.464], [8.445, 4.448, 19.368], [8.053, 7.647, 22.634], [3.968, 9.553, 14.192], [9.201, 2.695, 23.592], [0.116, 8.221, 16.362], [1.527, 2.771, 23.644], [1.628, 6.197, 23.523], [1.182, 0.779, 22.104], [8.601, 7.901, 17.864], [7.07, 7.635, 19.155], [1.071, 2.743, 16.294], [2.336, 7.651, 17.777], [10.289, 9.875, 21.511], [3.932, 7.815, 21.561], [0.49, 9.846, 19.628], [4.137, 4.456, 19.397], [6.216, 0.082, 23.85], [2.009, 6.819, 15.969], [7.267, 2.681, 18.512], [2.986, 2.248, 18.153], [2.267, 4.982, 15.012], [3.41, 7.787, 19.469], [0.444, 4.123, 14.711], [7.225, 5.687, 18.439], [7.964, 4.339, 22.958], [2.373, 4.918, 18.722], [6.495, 0.964, 21.546], [9.05, 3.363, 15.291], [9.943, 5.746, 19.697], [6.726, 2.778, 23.44], [9.357, 6.071, 22.97], [3.882, 0.966, 21.596], [4.083, 6.053, 23.481], [6.712, 0.739, 19.403], [2.757, 1.162, 23.243], [3.39, 9.736, 19.561], [1.502, 0.244, 17.242], [5.89, 6.163, 16.449], [7.927, 4.716, 13.851], [9.294, 6.842, 16.351], [5.52, 0.446, 17.847], [9.628, 3.428, 18.083], [6.376, 9.347, 20.234], [0.259, 5.663, 16.497], [1.591, 0.035, 14.694], [5.103, 2.606, 19.735], [6.964, 9.731, 16.487], [6.141, 0.37, 14.458], [6.304, 8.387, 14.833], [4.014, 1.971, 15.643], [0.211, 10.018, 16.02], [1.407, 3.06, 13.304], [5.545, 4.468, 14.63], [2.297, 1.414, 15.942], [0.193, 7.713, 18.798], [3.909, 5.309, 14.192]]}, "structure_after_r2SCAN": {"cell_angstrom": [10.5, 10.5, 29.0], "elements": "O O O Si O O O Si Si Si O O O O Si O O O O O O O O O O Si Si O O O Si Si O Si O O Si O O O Si Si Si O Si O O Si O O O O O O O O Si O Si O O Si Si O Si O Si Si O Si O O O Hf O O Hf O O Hf O O O Hf O O Hf Hf Hf O O Hf Hf O O O Hf Hf O O O O O O O Hf O Hf Hf Hf O O O O O O O Hf O O Hf O O Hf O Hf O O O Hf Hf O Hf O O O O O O O O Hf Hf O O Dy Dy Ga O O O O O O Dy O O O Ga O O Ga Dy Ga", "tags": "10011101101011011000001010011010111000100000101001110010001011000011011122122111111212222111221121222212211112121222111122112111111121211222212111111111111111111111", "positions_angstrom": [[5.891, 9.409, 12.248], [8.244, 7.063, 5.15], [1.873, 1.411, 6.969], [3.652, 5.684, 10.9], [3.716, 5.848, 12.472], [2.369, 6.338, 10.166], [1.326, 9.439, 7.238], [6.572, 6.236, 10.566], [9.858, 2.64, 9.618], [7.905, 9.722, 8.445], [7.325, 2.798, 12.64], [9.821, 8.393, 6.428], [8.442, 9.886, 11.955], [10.293, 1.372, 12.541], [4.308, 3.884, 6.358], [2.255, 1.193, 11.457], [5.895, 3.073, 10.036], [9.495, 9.501, 8.775], [7.973, 9.884, 5.235], [5.726, 4.216, 5.635], [7.394, 2.097, 5.502], [3.8, 10.243, 7.463], [6.948, 2.413, 15.955], [7.485, 3.846, 7.552], [7.367, 5.939, 9.21], [7.238, 3.66, 5.939], [0.405, 1.994, 6.718], [0.614, 2.941, 10.594], [6.719, 4.987, 11.645], [1.698, 5.361, 7.705], [5.757, 9.482, 13.87], [2.68, 9.256, 8.086], [3.589, 4.126, 10.412], [1.933, 10.167, 11.026], [9.006, 1.415, 10.299], [7.784, 0.582, 7.565], [1.443, 4.853, 6.175], [3.001, 4.612, 5.664], [4.882, 2.951, 12.5], [8.394, 4.509, 5.16], [8.338, 4.94, 8.41], [3.43, 1.327, 7.359], [1.965, 6.646, 8.644], [0.536, 7.417, 8.701], [7.167, 9.119, 11.304], [4.382, 4.26, 7.962], [9.137, 4.088, 9.518], [0.031, 8.687, 7.831], [7.431, 8.528, 7.407], [2.53, 9.708, 9.623], [2.578, 9.282, 12.19], [7.305, 7.497, 11.279], [0.649, 3.451, 6.082], [0.347, 5.81, 5.371], [7.004, 9.665, 9.781], [4.195, 2.248, 6.271], [9.213, 5.822, 5.686], [9.158, 5.789, 7.313], [6.174, 3.387, 11.617], [9.852, 1.128, 5.838], [2.044, 8.012, 14.302], [1.108, 2.221, 11.979], [8.248, 0.815, 6.011], [3.086, 7.684, 8.026], [8.273, 8.459, 5.992], [10.147, 2.132, 8.114], [2.661, 9.377, 13.786], [4.425, 3.315, 9.303], [3.798, 1.894, 8.831], [9.594, 0.397, 11.445], [0.33, 9.97, 10.948], [5.003, 6.399, 10.27], [9.473, 1.242, 21.381], [5.55, 10.079, 22.082], [4.269, 6.716, 15.4], [4.276, 2.936, 23.279], [5.749, 6.4, 21.769], [1.25, 2.462, 19.661], [9.782, 8.192, 20.828], [1.46, 3.634, 18.02], [2.035, 7.241, 20.066], [5.193, 6.514, 19.57], [8.495, 0.364, 18.087], [3.169, 7.962, 23.026], [9.388, 0.51, 15.734], [1.381, 4.612, 21.586], [5.643, 2.866, 21.739], [8.103, 1.2, 22.917], [0.712, 6.609, 21.569], [6.068, 8.206, 17.548], [5.264, 4.504, 17.372], [5.853, 2.371, 14.166], [2.929, 4.615, 22.888], [3.73, 9.917, 23.474], [9.199, 3.94, 21.066], [7.555, 6.913, 20.81], [0.311, 2.81, 21.846], [2.312, 0.746, 19.003], [6.349, 8.348, 22.571], [7.198, 6.187, 23.266], [4.136, 4.52, 21.243], [6.664, 4.585, 21.362], [8.18, 6.271, 15.295], [9.063, 9.721, 22.879], [1.475, 8.557, 22.116], [8.861, 2.299, 16.664], [10.178, 5.324, 13.35], [5.329, 2.508, 17.318], [8.743, 4.609, 19.177], [8.324, 7.821, 22.44], [4.186, 9.607, 14.231], [9.472, 2.869, 23.399], [0.376, 8.338, 16.218], [1.798, 2.945, 23.451], [1.9, 6.371, 23.33], [1.453, 0.954, 21.911], [8.84, 8.038, 17.648], [7.338, 7.779, 18.985], [1.25, 2.786, 16.141], [2.601, 7.809, 17.608], [10.561, 10.05, 21.318], [4.203, 7.99, 21.368], [0.76, 10.006, 19.449], [4.468, 4.664, 19.202], [6.487, 0.256, 23.657], [2.297, 6.887, 15.86], [7.643, 2.811, 18.429], [3.226, 2.334, 17.903], [2.546, 4.985, 14.984], [3.696, 7.972, 19.277], [0.686, 4.232, 14.565], [7.509, 5.833, 18.256], [8.235, 4.513, 22.764], [2.71, 5.059, 18.475], [6.766, 1.138, 21.352], [9.282, 3.483, 15.096], [10.237, 5.92, 19.504], [6.997, 2.952, 23.247], [9.628, 6.246, 22.776], [4.153, 1.14, 21.403], [4.354, 6.228, 23.288], [7.08, 0.907, 19.241], [3.029, 1.336, 23.05], [3.669, 9.911, 19.379], [1.762, 0.322, 17.089], [6.207, 6.334, 16.265], [8.194, 4.816, 13.642], [9.561, 6.967, 16.169], [5.871, 0.589, 17.713], [9.927, 3.635, 17.868], [6.704, 9.5, 20.078], [0.517, 5.772, 16.319], [1.83, 0.13, 14.551], [5.346, 2.78, 19.526], [7.283, 9.881, 16.36], [6.391, 0.401, 14.387], [6.543, 8.424, 14.785], [4.274, 2.059, 15.484], [0.467, 10.128, 15.864], [1.601, 3.11, 13.19], [5.838, 4.532, 14.513], [2.55, 1.515, 15.81], [0.462, 7.897, 18.619], [4.168, 5.31, 14.124]]}, "notes_on_the_results": {"known_limit": "Where our DFT code holds a lanthanide's 4f shell in the core, it uses pslibrary's PAW files with an added f projector. That projector was set by agreement with VASP, so a repeat in VASP isn't wholly independent. "}, "run_times": ["melt and quench of 2 cells with the learned potential PET-MAD, 64 runs (164 atoms): 2,379 to 7,115 s each on 4 vCPUs (AMD EPYC, Intel Xeon).", "r²SCAN relaxation in our DFT code, 128 runs (164 atoms): 133 to 1,207 s each on 16 vCPUs (AMD EPYC, Intel Xeon).", "HSE06 single point in our DFT code, 4 runs (164 atoms): 446 to 975 s each on 16 vCPUs (AMD EPYC, Intel Xeon)."]}